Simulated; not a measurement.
{"step": "cyclo[CH2CH2CH2CH2CHCH]* → cyclo[CH2CH2CH2CHCHCH]* + H*", "face": "C49-TiSi₂(021)", "about": "Part of a network of reactions for the thermal atomic layer deposition of TiSi2 on itself. The slab was cut from the crystal at rev-vdW-DF2's lattice (a = 3.537, b = 13.585, c = 3.572 Å), and is 8.6 Å thick, with its lowest 56% of atoms held and Si outermost. In rev-vdW-DF2 it had the lowest surface energy, by only 0.1%, of 34 endings of 9 low-index faces that aren't polar, each in its smallest cell, at chemical potentials midway between those of the film's equilibria with its two neighbouring solids. In rev-vdW-DF2's tests of this slab with Cl, CO and an adatom, a finer k-mesh than the energies' moved an energy of adsorption by up to 0.010 eV (0.7%), a wider cell (where the site was the same) by 0.01 eV (0.8%), and more held layers by 0.04 eV (3.3%), where the percentages are of those energies' mean size. By rev-vdW-DF2's static energies this ending would take up more Si even at the film's Si-poor limit, so a lone fragment here binds to a face that would probably be partly covered. The solid TiSi2 of a cycle's reactions is the usual form, against which this one's static energy is -0.015 eV an atom in rev-vdW-DF2. The film is taken to be this form of the crystal, though it may grow in another, or be amorphous.", "method": "Plane-wave PAW DFT in our DFT code. rev-vdW-DF2 made the structures and vibrations, from starts that learned potentials proposed, and r²SCAN+rVV10, optB88-vdW and RPBE are single points on those structures. optB88-vdW is close kin to rev-vdW-DF2, so their agreement shows little, and RPBE has no dispersion, so it binds large fragments too weakly. A star marks what is adsorbed. Each fragment is alone in its cell on a clean face, where a film that grows is crowded and rough. Energies are electronic, with no zero-point energy unless they say so. The slab is Ti30Si60, with its lowest 50 atoms held, in a cell of 1.36 nm² by 27.5 Å, with a dipole correction. Its k-mesh is 2×2 shifted for structures and 3×3 for energies, which are extrapolated from a Gaussian smearing of 0.2 eV. Each energy had a search for lower electronic states. rev-vdW-DF2's also tested for a magnet, and the other methods have spin only where it found one. Wavenumbers are with the slab held still, so by the reduced mass the stretch of a bond to one of its atoms is too low, by up to about half where that atom is much the lighter. Reactants and products are each at their lowest found, and apart, from runs that aren't among those timed here. Free molecules and solids were relaxed in rev-vdW-DF2 too, in cells and meshes of their own, and each method has one cutoff for them and the slab. Atoms count as bonded within 1.22 times the sum of their covalent radii plus 0.1 Å, and hollows of different stacking aren't told apart.", "search": "The learned potential PET-MAD began 18 scans and 40 guesses with the bonds half made, and refined the lowest, which it also tried at 24 other places. Another learned potential climbed from 32 copies of the lowest tops. DFT tried 3 of the lowest paths, and a lower one may exist. Moves between sites and conformers are taken to be faster than the step. One calculator jumped between all these structures, which is the likely cause of any warning on its trajectory's energy.", "known_errors": ["Against 15 barriers of small molecules on Ru, Rh, Ir and NiAl, derived from measurements (three are those of functionals that match molecular beams, one of them RPBE), the mean absolute error was 0.41 eV (46% of the mean size) in rev-vdW-DF2, 0.50 (55%) in r²SCAN+rVV10, 0.35 (39%) in optB88-vdW and 0.16 (18%) in RPBE. On average rev-vdW-DF2 put the 7 from the gas 0.56 eV (77%) too low, the 5 splittings on the surface 0.29 eV (31%) too low and the 3 recombinations 0.28 eV (22%) too high. In rev-vdW-DF2, 29 differences between them of over 0.2 eV (0.87 on average) were 58% off, and 86% had the right sign. So rev-vdW-DF2 missed our pass mark (0.2 eV and 25%, with differences under 50% off and 85% right in sign). RPBE met it. Trends between faces are barely tested. No measured case had a halogen, a precursor or a large ligand, or was on Mo or a silicide.", "A random 162 steps were searched again on PET-MAD alone, about three times as hard and from another seed. In rev-vdW-DF2 its top was over 0.1 eV lower (about 14% of a typical barrier) in 24, and that much higher in 11. Only 10 of the lower ones were converged saddles that lead to the products, and those were at most 0.5 eV lower.", "As a test of the program alone, VASP made r²SCAN+rVV10 single points on the same structures for 1099 steps of smaller fragments without spin. Its barriers differed from our DFT code's by a mean 0.004 eV (0.6% of their mean size), and by at most 0.03."], "outcome": "The top is a saddle that was converged on DFT's forces, with a negative curvature along its mode. DFT relaxations from its two sides gave the structures before and after it. Those could stop at 0.05 eV/Å, so either may be a shelf and no true minimum.", "top_above_the_reactants_eV": {"rev-vdW-DF2": 1.08, "r²SCAN+rVV10": 1.15, "optB88-vdW": 1.09, "RPBE": 1.23, "range": "0.15 eV, 13% of their mean size (0.07 eV without RPBE)"}, "top_above_the_free_molecule_eV": {"rev-vdW-DF2": -0.11, "r²SCAN+rVV10": -0.22, "optB88-vdW": -0.08, "RPBE": 1.14, "range": "1.36 eV, 351% of their mean size (0.14 eV without RPBE)", "signs": "differ, but only by RPBE's"}, "reaction_energy_eV": {"rev-vdW-DF2": 0.14, "r²SCAN+rVV10": 0.12, "optB88-vdW": 0.19, "RPBE": 0.67, "range": "0.55 eV, 196% of their mean size (0.07 eV without RPBE)", "signs": "agree"}, "rates": {"about": "By transition-state theory, at kT/h over the highest in free energy of the top and the two sides, with no tunnelling, diffusion or count of equivalent paths. Where two fragments meet, a constant is per site, and is to be multiplied by both coverages. The adsorbate's atoms vibrate harmonically on a rigid slab, with imaginary modes and those under 50 cm⁻¹ raised to that, which understates the entropy of what is loosely bound.", "°C": [200, 300, 400], "forward": {"rev-vdW-DF2_zero_point_change_to_the_top_eV": -0.19, "rev-vdW-DF2_prefactor_over_the_top_at_300_°C_per_s": "1.7e+13", "log10_rate_constant_per_s": {"rev-vdW-DF2": [3.7, 5.4, 6.7], "r²SCAN+rVV10": [2.8, 4.7, 6.1], "optB88-vdW": [3.5, 5.3, 6.5], "RPBE": [2.0, 4.0, 5.5], "range": [1.7, 1.4, 1.2], "range_without_RPBE": [0.9, 0.7, 0.6]}}, "backward": {"rev-vdW-DF2_zero_point_change_to_the_top_eV": -0.02, "rev-vdW-DF2_prefactor_over_the_top_at_300_°C_per_s": "7.7e+13", "log10_rate_constant_per_s": {"rev-vdW-DF2": [4.1, 5.9, 7.1], "r²SCAN+rVV10": [3.1, 5.0, 6.4], "optB88-vdW": [4.4, 6.1, 7.3], "RPBE": [8.0, 9.1, 9.9], "range": [4.9, 4.1, 3.5], "range_without_RPBE": [1.3, 1.1, 0.9]}}, "from_the_gas": {"about": "Of an ideal gas that is trapped at every collision, and then either leaves or takes this step, on 15 sites a nm².", "collisions_per_site_and_s_at_10_Pa": [8900.0, 8100.0, 7500.0], "log10_chance_per_collision": {"rev-vdW-DF2": [-2.2, -2.5, -2.7], "r²SCAN+rVV10": [-1.1, -1.6, -1.9], "optB88-vdW": [-2.5, -2.8, -2.9], "RPBE": [-15.5, -13.6, -12.1], "range": [14.4, 12.0, 10.2], "range_without_RPBE": [1.4, 1.2, 1.0]}}}, "in_rev-vdW-DF2": {"apart": {"cyclo[CH2CH2CH2CH2CHCH]*": "C to 1 Si (×2)", "cyclo[CH2CH2CH2CHCHCH]*": "C to 2 Ti; C to 1 Si and 1 Ti (×2); H to 1 Ti (×2)", "H*": "H to 1 Si"}, "along_the_path": {"before": {"eV_against_the_top_on_the_structures_mesh": -0.4, "parting_C5–H7_Å": 1.1, "bonded": "C to 1 Si; C to 1 Si and 1 Ti"}, "top": {"eV_against_the_top_on_the_structures_mesh": 0.0, "parting_C5–H7_Å": 1.41, "bonded": "C to 1 Si; H to 1 Si"}, "after": {"eV_against_the_top_on_the_structures_mesh": -0.7, "parting_C5–H7_Å": 3.0, "bonded": "C to 1 Si; H to 1 Si"}}, "at_the_top": {"bonds_to_the_slab_Å": {"C1–Si(s)": [2.0], "H7–Si(s)": [1.79]}, "own_bonds_Å": {"C1–C3": 1.46, "C3–C5": 1.4, "C5–C8": 1.52, "C8–C11": 1.53, "C1–C14": 1.53, "C11–C14": 1.53}, "bader_charge_e": -0.58, "bader_charges_e": {"C1": -0.51, "C3": -0.07, "C5": -0.07, "C8": 0.05, "C11": 0.04, "C14": 0.04}, "work_function_eV": {"clean": 4.95, "with_it": 4.26}, "largest_move_of_a_slab_atom_Å": 0.23, "wavenumbers_cm-1": "900i 56 71 123 127 195 243 305 408 445 492 523 642 725 789 809 843 863 894 941 966 1016 1039 1050 1072 1110 1123 1183 1212 1239 1289 1298 1311 1334 1361 1417 1419 1433 1495 2876 2906 2923 2927 2940 2947 2956 2969 3003", "structure_Å": "C1 0.00 0.00 1.57; H2 -0.53 0.97 1.58; C3 1.44 0.17 1.76; H4 1.89 1.14 1.48; C5 2.27 -0.86 2.20; H6 3.30 -0.58 2.43; H7 2.59 -1.62 1.06; C8 1.67 -1.96 3.07; H9 2.28 -2.87 3.00; H10 1.71 -1.63 4.12; C11 0.22 -2.27 2.67; H12 -0.23 -2.97 3.39; H13 0.24 -2.81 1.70; C14 -0.63 -1.02 2.52; H15 -1.65 -1.28 2.19; H16 -0.75 -0.53 3.51; Si(s) -0.17 -0.48 -0.37; Si(s) 2.62 -2.73 -0.35"}}, "notes": ["No barrier was sought between the gas and its adsorbed state."], "doubts": ["Some of these results are doubtful; see the notes after them."], "notes_on_the_results": {"doubts": ["cyclo[CH2CH2CH2CHCHCH]* moves an atom of the slab by 1.25 Å, so it doesn't simply lie on the face as that was cut."]}, "run_times": ["a search for a fragment's poses with the learned potential PET-MAD (106 atoms): 964 s on 16 vCPUs (Intel Xeon).", "a search for a step's saddles with the learned potential PET-MAD (106 atoms): 1,735 s on 16 vCPUs (Intel Xeon).", "rev-vdW-DF2 search for a saddle and its ends in our DFT code, with the learned potential PET-MAD choosing the steps (106 atoms): 1,457 s on 16 vCPUs (Intel Xeon).", "rev-vdW-DF2 relaxation of a slab in our DFT code (90 atoms): 52 s on 16 vCPUs (Intel Xeon).", "rev-vdW-DF2 single point on a slab in our DFT code, with a search for lower electronic states, 3 runs (90 to 106 atoms): 22 to 600 s each on 16 vCPUs (AMD EPYC, Intel Xeon).", "r²SCAN+rVV10 single point on a slab in our DFT code, with a search for lower electronic states, 2 runs (90 to 106 atoms): 124 to 890 s each on 16 vCPUs (AMD EPYC, Intel Xeon).", "optB88-vdW single point on a slab in our DFT code, with a search for lower electronic states, 2 runs (90 to 106 atoms): 68 to 80 s each on 16 vCPUs (Intel Xeon).", "RPBE single point on a slab in our DFT code, with a search for lower electronic states, 2 runs (90 to 106 atoms): 38 to 143 s each on 16 vCPUs (AMD EPYC, Intel Xeon).", "searches for saddles and their ends with a learned potential, and not DFT (106 atoms): 23 s on one shared H100.", "rev-vdW-DF2 force constants of an adsorbate by finite differences in our DFT code, 3 runs (106 atoms): 522 to 1,192 s each on 16 vCPUs (AMD EPYC, Intel Xeon)."]}